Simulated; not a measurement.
{"material": "I4/mcm Ta₂B(211) on P-3m1 PtSe₂(0001)", "family": "joints between two conductors", "design": {"substrate": "PtSe2", "film": "Ta2B", "fit": 1}, "method": "One abrupt interface between two stoichiometric slabs in vacuum, at 0 K, with the film strained to the substrate. Indices are on the axes of each space group's standard setting. Each crystal was relaxed beforehand in r²SCAN+rVV10 in VASP. The learned potential PET-MAD ranked its faces and endings, and with D3 chose the arrangement, and but for magnetic metals and some other magnets set the film's thinning and inner displacements and each slab's far face, which DFT holds as they are. r²SCAN+rVV10 in our DFT code (PAW, 480 eV, dipole correction) relaxed up to 6 Å on each side of the interface, and the same atoms of each slab alone, for up to three pairs of endings. The values are those of the pair with the highest work of separation less the cost of its two cuts, which is the potential's less what the bare slabs gain in DFT.", "check_against_measurements": {"summary": "The works were compared with published values for 30 pairs. The 6 pairs of solid elements, whose values rest on estimated surface energies, were 0.27 J/m² off (root mean square), but the 24 of a metal on a carbide, nitride or boride, mostly measured as liquid drops and then raised by 28% (the median by which the solid metals' calculated surface energies exceed their liquids' measured surface tensions), were 1.3 J/m² too high on average, and their differences hardly beat predicting none (1.15 against 1.26 J/m²). The work functions of 41 faces, nearly all of elements, were 0.31 eV off, and 0.11 eV too low on average. Works between other compounds, and the distance, are unchecked. About a fifth of the library was added after this comparison: most of its magnets, ordered alloys and semimetals, every crystal of over 24 atoms, and those with Pr, Nd or a noble gas.", "properties": {"work of separation": {"bar": "missed, with an error in a change of 1.18 J/m², against a bar of 0.45 and 1.44 for predicting no change", "least_change_taken_as_resolved": "1.45 J/m²"}, "contact potential": {"bar": "missed, with an error in a change of 0.41 eV, against a bar of 0.30 and 0.82 for predicting no change", "least_change_taken_as_resolved": "0.45 eV"}}}, "warnings": ["Nothing tests how far the two crystals would react in time, or whether this interface could be grown. Other faces, endings or oxygen contents can give very different values."], "caution": "Some of these results are doubtful; see the notes after them.", "substrate": {"formula": "PtSe2", "space_group": "P-3m1", "lattice_lengths_A": [3.73, 3.73, 5.346], "face": "(0001)", "cells_in_the_ending": 1, "outer_planes_before_relaxing": "Se, Pt at 1.3 Å, Se at 2.6 Å", "on_the_relaxed_bare_face": "each element's outermost atom lies at a depth of 0.0 Å for Se and 1.3 Å for Pt", "bare_work_function_eV": 4.95}, "film": {"formula": "Ta2B", "space_group": "I4/mcm", "lattice_lengths_A": [5.768, 5.768, 4.861], "face": "(211)", "cells_in_the_ending": 1, "outer_planes_before_relaxing": "TaB, Ta₂ at 0.6 Å, TaB at 1.0 Å, TaB at 2.4 Å", "on_the_relaxed_bare_face": "each element's outermost atom lies at a depth of 0.0 Å for B and 0.1 Å for Ta", "note": "The lattice lengths are the unstrained crystal's, and the bare levels the strained film's.", "bare_work_function_eV": 4.65}, "fit": "2 cells of Ta₂B(211) on 6 of PtSe₂(0001), with [01-1] along [11-20], in 72.3 Å² and 126 atoms; the film is strained by +4.8% and −2.8% in the plane and −0.4% along its normal", "values": {"work_of_separation_J_per_m2": 1.9, "shortest_distance_across_A": 2.04, "contact_potential_eV": -0.3}, "standard_errors": {"contact_potential_eV": 0.17}, "definitions": {"work_of_separation_J_per_m2": "The energy to part the interface into two relaxed slabs, with the film still strained.", "shortest_distance_across_A": "The shortest distance between an atom of the substrate and one of the film.", "contact_potential_eV": "The film's work function less the substrate's, on the bare faces that join.", "standard_errors": "Rough allowances for tied endings, a field in a slab, charge in r²SCAN's bands or a semimetal's gap on the k-mesh. They aren't statistical, and leave out the method's own error."}, "search": ["the learned potential PET-MAD, with D3's dispersion, relaxed 32 placings, and has a work of separation of 2.19 J/m² for this one", "PtSe₂ ends, before relaxing and in one cell of its face, in Se, Pt at 1.3 Å, Se at 2.6 Å", "Ta₂B ends, before relaxing and in one cell of its face, in TaB, Ta₂ at 0.6 Å, TaB at 1.0 Å, TaB at 2.4 Å"], "other_endings": [], "bonding": "shortest distance across 2.04 Å (B–Se, the film's atom first); contacts within 1.17 times their covalent radii and 0.7 Å of both atoms' shortest: B–Se 1.4 per nm² at 2.04 Å, Ta–Se 12.4 per nm² at 2.52–3.11 Å, Ta–Pt 1.4 per nm² at 3.30 Å", "structure": {"cell_A": [[-7.461, 0.0, 0.0], [1.865, -9.692, 0.0], [0.0, 0.0, 40.32]], "symbols": "Se Pt Se Se Pt Se Se Pt Se Se Pt Se Se Pt Se Se Pt Se Se Pt Se Se Pt Se Se Pt Se Se Pt Se Se Pt Se Se Pt Se Se Pt Se Se Pt Se Se Pt Se Se Pt Se Se Pt Se Se Pt Se B Ta Ta Ta Ta B B Ta Ta Ta Ta B B Ta Ta Ta Ta B B Ta Ta Ta Ta B B Ta Ta Ta Ta B B Ta Ta Ta Ta B B Ta Ta Ta Ta B B Ta Ta Ta Ta B B Ta Ta Ta Ta B B Ta Ta Ta Ta B B Ta Ta Ta Ta B B Ta Ta Ta Ta B", "substrate_atoms": 54, "positions_from_the_learned_potential_A": [[-1.86, -5.39, 6.6], [-3.72, -6.46, 7.9], [-3.73, -4.31, 9.19], [-1.87, -5.38, 11.89], [-3.73, -6.46, 13.19], [-3.73, -4.31, 14.5], [-1.98, -5.47, 17.21], [-3.79, -6.5, 18.6], [-3.85, -4.27, 20.1], [-3.72, -2.15, 6.6], [-5.59, -3.23, 7.9], [-5.59, -1.08, 9.19], [-3.73, -2.15, 11.89], [-5.6, -3.23, 13.19], [-5.6, -1.08, 14.5], [-3.74, -2.35, 16.9], [-5.59, -3.28, 18.27], [-5.52, -1.12, 19.49], [-5.59, -5.39, 6.6], [0.01, -6.46, 7.9], [0.0, -4.31, 9.19], [-5.6, -5.38, 11.89], [-0.0, -6.46, 13.19], [-0.0, -4.31, 14.5], [-5.6, -5.48, 17.16], [-0.05, -6.47, 18.5], [-0.11, -4.14, 19.73], [0.01, -2.15, 6.6], [-1.86, -3.23, 7.9], [-1.86, -1.08, 9.19], [-0.0, -2.15, 11.89], [-1.87, -3.23, 13.19], [-1.87, -1.08, 14.5], [0.09, -2.11, 16.87], [-1.89, -3.24, 18.21], [-1.91, -1.09, 19.42], [0.01, -8.62, 6.6], [-3.72, -0.0, 7.9], [-1.86, -7.54, 9.19], [-0.0, -8.61, 11.89], [-1.87, -9.69, 13.19], [-1.87, -7.54, 14.5], [-0.02, -8.53, 17.04], [-3.74, -0.01, 18.16], [-1.91, -7.44, 20.06], [-3.72, -8.62, 6.6], [-7.46, -0.0, 7.9], [-5.59, -7.54, 9.19], [-3.73, -8.61, 11.89], [0.0, 0.0, 13.19], [-5.6, -7.54, 14.5], [-3.71, -8.55, 17.03], [-7.46, -0.01, 18.23], [-5.7, -7.65, 19.69], [-1.94, -1.2, 33.72], [-5.07, -4.16, 33.62], [-1.95, -3.66, 33.52], [0.27, -2.1, 33.38], [-4.23, -1.54, 33.12], [0.14, -4.8, 33.06], [-5.54, -2.86, 31.61], [-2.06, -1.2, 31.42], [-6.55, -0.62, 31.21], [-3.34, -3.92, 31.19], [-0.38, -3.41, 30.87], [-4.36, -1.67, 30.72], [-0.82, -9.6, 29.39], [-5.64, -3.01, 29.23], [-2.67, -2.51, 28.9], [-0.49, -0.88, 28.9], [-4.99, -0.39, 28.53], [-0.39, -3.36, 28.34], [-6.39, -1.86, 27.2], [-0.86, -9.68, 27.01], [-6.31, -4.35, 26.64], [-4.1, -2.77, 26.63], [-1.15, -2.22, 26.3], [-5.05, -0.52, 26.18], [-2.42, -3.58, 24.81], [-6.4, -1.84, 24.69], [-3.45, -1.33, 24.37], [-0.24, -4.62, 24.32], [-4.71, -4.06, 24.08], [-1.24, -2.39, 23.93], [-6.96, -0.44, 22.55], [-2.54, -3.7, 22.43], [0.36, -3.09, 22.1], [-4.87, -1.48, 21.97], [-1.74, -1.06, 21.9], [-4.93, -4.09, 21.83], [-1.01, -6.05, 33.72], [-4.14, -9.0, 33.62], [-1.02, -8.51, 33.52], [1.2, -6.94, 33.38], [-3.3, -6.39, 33.12], [1.07, -9.64, 33.06], [-4.61, -7.71, 31.61], [-1.13, -6.04, 31.42], [-5.62, -5.46, 31.21], [-2.4, -8.77, 31.19], [0.55, -8.26, 30.87], [-3.43, -6.52, 30.72], [-1.75, -4.75, 29.39], [-4.71, -7.85, 29.23], [-1.74, -7.36, 28.9], [0.44, -5.73, 28.9], [-4.05, -5.24, 28.53], [0.55, -8.21, 28.34], [-5.46, -6.71, 27.2], [-1.79, -4.83, 27.01], [-5.37, -9.19, 26.65], [-3.17, -7.59, 26.63], [-0.22, -7.06, 26.3], [-4.1, -5.34, 26.15], [-1.5, -8.4, 24.81], [-5.46, -6.67, 24.68], [-2.51, -6.16, 24.32], [0.68, -9.46, 24.38], [-3.8, -8.89, 24.16], [-0.32, -7.23, 23.91], [-6.01, -5.33, 22.53], [-1.63, -8.59, 22.44], [1.34, -7.97, 22.15], [-3.87, -6.44, 21.9], [-0.74, -5.91, 21.81], [-3.94, -8.97, 21.91]], "relaxed_positions_A": [[-1.86, -5.39, 6.6], [-3.72, -6.46, 7.9], [-3.73, -4.31, 9.19], [-1.87, -5.38, 11.89], [-3.73, -6.46, 13.19], [-3.73, -4.31, 14.5], [-2.0, -5.46, 17.25], [-3.83, -6.51, 18.62], [-3.87, -4.24, 20.11], [-3.72, -2.15, 6.6], [-5.59, -3.23, 7.9], [-5.59, -1.08, 9.19], [-3.73, -2.15, 11.89], [-5.6, -3.23, 13.19], [-5.6, -1.08, 14.5], [-3.73, -2.34, 16.89], [-5.6, -3.26, 18.23], [-5.51, -1.13, 19.48], [-5.59, -5.39, 6.6], [0.01, -6.46, 7.9], [0.0, -4.31, 9.19], [-5.6, -5.38, 11.89], [0.0, -6.46, 13.19], [0.0, -4.31, 14.5], [-5.61, -5.47, 17.16], [-0.06, -6.47, 18.5], [-0.14, -4.11, 19.75], [0.01, -2.15, 6.6], [-1.86, -3.23, 7.9], [-1.86, -1.08, 9.19], [0.0, -2.15, 11.89], [-1.87, -3.23, 13.19], [-1.87, -1.08, 14.5], [0.1, -2.15, 16.83], [-1.86, -3.21, 18.16], [-1.9, -1.07, 19.39], [0.01, -8.62, 6.6], [-3.72, -0.0, 7.9], [-1.86, -7.54, 9.19], [0.0, -8.61, 11.89], [-1.87, -9.69, 13.19], [-1.87, -7.54, 14.5], [-0.03, -8.49, 17.04], [-3.73, -0.01, 18.12], [-1.95, -7.44, 20.11], [-3.72, -8.62, 6.6], [-7.46, -0.0, 7.9], [-5.59, -7.54, 9.19], [-3.73, -8.61, 11.89], [0.0, 0.0, 13.19], [-5.6, -7.54, 14.5], [-3.71, -8.52, 17.03], [-7.43, 0.01, 18.2], [-5.74, -7.66, 19.72], [-1.93, -1.2, 33.75], [-5.06, -4.16, 33.65], [-1.94, -3.66, 33.55], [0.28, -2.1, 33.41], [-4.22, -1.54, 33.15], [0.15, -4.8, 33.09], [-5.53, -2.86, 31.64], [-2.05, -1.2, 31.45], [-6.54, -0.62, 31.24], [-3.33, -3.93, 31.22], [-0.37, -3.42, 30.9], [-4.35, -1.67, 30.75], [-0.81, -9.6, 29.42], [-5.63, -3.01, 29.26], [-2.66, -2.51, 28.94], [-0.48, -0.89, 28.93], [-4.98, -0.39, 28.56], [-0.38, -3.36, 28.37], [-6.38, -1.86, 27.23], [-0.85, -9.68, 27.04], [-6.3, -4.33, 26.66], [-4.09, -2.76, 26.66], [-1.14, -2.22, 26.33], [-5.01, -0.49, 26.18], [-2.43, -3.59, 24.86], [-6.38, -1.83, 24.72], [-3.42, -1.32, 24.39], [-0.23, -4.62, 24.36], [-4.72, -4.04, 24.09], [-1.23, -2.38, 23.96], [-6.98, -0.48, 22.62], [-2.56, -3.7, 22.47], [0.35, -3.1, 22.13], [-4.89, -1.54, 22.02], [-1.72, -1.07, 21.91], [-4.95, -4.11, 21.83], [-1.0, -6.05, 33.75], [-4.13, -9.0, 33.65], [-1.01, -8.51, 33.55], [1.21, -6.95, 33.41], [-3.29, -6.39, 33.15], [1.08, -9.64, 33.09], [-4.6, -7.71, 31.64], [-1.12, -6.04, 31.45], [-5.61, -5.46, 31.24], [-2.4, -8.77, 31.22], [0.56, -8.26, 30.9], [-3.42, -6.52, 30.75], [-1.74, -4.75, 29.42], [-4.7, -7.86, 29.26], [-1.73, -7.36, 28.94], [0.45, -5.73, 28.93], [-4.05, -5.24, 28.56], [0.56, -8.21, 28.37], [-5.45, -6.71, 27.23], [-1.78, -4.83, 27.04], [-5.36, -9.18, 26.69], [-3.15, -7.58, 26.66], [-0.21, -7.05, 26.32], [-4.06, -5.3, 26.15], [-1.49, -8.43, 24.87], [-5.45, -6.67, 24.72], [-2.48, -6.18, 24.33], [0.7, -9.46, 24.42], [-3.79, -8.88, 24.16], [-0.29, -7.22, 23.94], [-6.03, -5.36, 22.61], [-1.6, -8.61, 22.48], [1.33, -7.97, 22.19], [-3.92, -6.41, 21.92], [-0.76, -5.92, 21.84], [-3.93, -8.98, 21.92]], "largest_force_eV_per_A": 0.032}, "notes_on_the_results": {"warnings": ["PtSe₂ has few states at its Fermi level, which its faces, strain or doping can therefore move, and it's calculated without spin–orbit coupling. On this k-mesh its slab shows a gap of 0.34 eV, within which that level is unsure, and the standard errors allow half of it.", "The calculated cell of PtSe₂ differs in shape from its measured one by over 5%, so the fit and the strains may not be the real crystal's."]}, "run_times": ["structure search with the learned potential PET-MAD and D3 (126 atoms): 150 s on 16 vCPUs (Intel Xeon).", "r²SCAN+rVV10 relaxation of a slab in our DFT code, 3 runs (54 to 126 atoms): 42 to 326 s each on 16 vCPUs (Intel Xeon).", "r²SCAN+rVV10 single point of a slab in our DFT code (126 atoms): 407 s on 60 vCPUs (Intel Xeon).", "r²SCAN+rVV10 single point of a slab in our DFT code, 2 runs (54 to 72 atoms): 101 to 129 s each on 16 vCPUs (AMD EPYC)."]}